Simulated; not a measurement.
{"formula": "Na2BaCoV2O8", "space_group": "P-3", "property": "electric field gradients and quadrupole couplings", "method": {"name": "r²SCAN+U (U = 2.3 eV on Co and 1 eV on V)", "program": "dft", "known_error": "In our tests on 74 crystals, none a known magnet or with a U, 83 quadrupole couplings lay typically 10% from the measured ones, but small ones can be far off, and in four salts with nearly degenerate d orbitals Fe's Mössbauer splittings were mostly 1.6 to 3 times too large."}, "notes": ["The gradients are for atoms at rest. Vzz is the tensor's principal value of largest size. A coupling is the size of eQVzz/h, for the isotope's tabulated quadrupole moment Q (Stone, IAEA, INDC(NDS)-0833, 2021). A site's number counts its element's sites in the structure's order.", "The gradients are those of the magnetic state, whose order, uneven filling of the orbitals or slight distortion can give a site a gradient or an asymmetry that the structure's symmetry forbids. Where it makes a site's atoms differ, the largest is given. An NQR line leaves out the hyperfine field of that order, which would split it.", "The remaining notes are on the crystal's structure and ground state.", "In our tests on oxides, the gap in r²SCAN with a U missed measured ones by 0.5 eV on average, and was about as often too wide as too narrow.", "r²SCAN+U can choose the wrong magnetic order, or give one to a crystal that really has none.", "With a U, an order of the d orbitals can distort a crystal far more than it really does."], "caution": "The crystal's structure or ground state is in some doubt; see the notes after the results.", "structure": {"cell": {"a": 5.519, "c": 7.058}, "sites": [["Na", "2d", "1/3", "2/3", 0.3329], ["Ba", "1a", 0, 0, 0], ["Co", "1b", 0, 0, 0.5], ["V", "2d", "1/3", "2/3", 0.7634], ["O", "2d", "1/3", "2/3", 0.002], ["O", "6g", 0.1017, 0.3381, 0.6792]], "relaxed_in": "r²SCAN+U (U = 2.3 eV on Co and 1 eV on V)", "starting_structure": "a measured one from the Crystallography Open Database"}, "values": {"sites": {"Na": {"Vzz_1e21_V_per_m2": 0.33, "asymmetry": 0.22, "Vzz_axis": "along c (towards a neighbouring O)", "isotope": "23Na", "quadrupole_coupling_size_MHz": 0.827, "highest_NQR_line_MHz": 0.417}, "Ba": {"Vzz_1e21_V_per_m2": -15.4, "asymmetry": 0.0, "isotope": "137Ba", "quadrupole_coupling_size_MHz": 87.8, "highest_NQR_line_MHz": 43.9}, "Co": {"Vzz_1e21_V_per_m2": 9.48, "asymmetry": 0.27, "isotope": "59Co", "quadrupole_coupling_size_MHz": 96.3, "highest_NQR_line_MHz": 20.5}, "V": {"Vzz_1e21_V_per_m2": -1.79, "asymmetry": 0.04, "isotope": "51V", "quadrupole_coupling_size_MHz": 2.26, "highest_NQR_line_MHz": 0.483}, "O1": {"Vzz_1e21_V_per_m2": 0.82, "asymmetry": 0.07, "isotope": "17O", "quadrupole_coupling_size_MHz": 0.508, "highest_NQR_line_MHz": 0.152}, "O2": {"Vzz_1e21_V_per_m2": 3.05, "asymmetry": 0.23, "isotope": "17O", "quadrupole_coupling_size_MHz": 1.89, "highest_NQR_line_MHz": 0.56}}}, "ground_state": {"method": "r²SCAN+U", "program": "dft", "energy_above_hull_meV_per_atom": 0, "magnetic_order": "ferromagnetic", "kind_of_order_is_decided_in_this_method": false}, "notes_on_the_results": {"notes": ["The remaining notes are on the crystal's structure and ground state.", "The crystal's relaxation began in space group P-3m1 with 14 atoms in the primitive cell, and didn't keep that symmetry.", "The magnetic order is undecided, since the lowest states are too close to rank with confidence.", "The gap depends on the order: in r²SCAN+U and on the same k-points, another state, with opposed spins and no net moment, has a gap that is 0.06 eV wider.", "The electrons with a U may settle in several states, and this is the lowest that a search found in this cell."]}, "run_times": {"this_property": ["r²SCAN+U single point with electric field gradients (14 atoms, 280 k-points, spin-polarised): 42 s on 16 vCPUs (AMD EPYC)."]}}